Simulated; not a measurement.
{"formula": "CaGd2O4", "space_group": "Pnma", "property": "Bader charges", "method": {"name": "r²SCAN, with Bader's analysis of the density", "program": "our DFT code", "known_error": "In our tests on over 100 crystals, our DFT code's and VASP's mean charges of an element differed by 0.01 e in the median, and by about 0.3 e at most, in perchlorates, where our DFT code's match a calculation with all the electrons."}, "notes": ["Sites are numbered by element in the order of the structure's list, and are given only where an element's atoms differ by 0.05 e or more.", "A Bader charge is not an oxidation state: in a salt it's usually smaller, and in an alloy it also counts how the atoms share the space.", "Our own script averages the atoms' charges, and gives any maximum of the density on a bond between two like atoms of a non-metal or metalloid to those atoms.", "The remaining notes are on the crystal's structure and ground state.", "The gap in r²SCAN is typically 20 to 30% too narrow, by our tests.", "r²SCAN can choose the wrong magnetic order, or give one to a crystal that really has none."], "structure": {"cell": {"a": 9.758, "b": 3.44, "c": 11.807}, "sites": [["Ca", "4c", 0.2537, 0.25, 0.1467], ["Gd", "4c", 0.0646, 0.25, 0.8828], ["Gd", "4c", 0.0984, 0.25, 0.3919], ["O", "4c", 0.0182, 0.25, 0.2101], ["O", "4c", 0.0661, 0.25, 0.5868], ["O", "4c", 0.2728, 0.25, 0.8055], ["O", "4c", 0.3519, 0.25, 0.5109]], "relaxed_in": "r²SCAN", "starting_structure": "a calculated one from the Alexandria database"}, "values": {"mean_charges_e": {"Ca": 1.58, "Gd": 2.08, "O": -1.43}, "charges_of_unlike_sites_e": {"O1": -1.4, "O2": -1.44, "O3": -1.43, "O4": -1.47}, "mean_basin_volumes_Å3": {"Ca": 12.3, "Gd": 14.4, "O": 14.5}}, "ground_state": {"method": "r²SCAN", "program": "our DFT code", "energy_above_hull_meV_per_atom": 75, "magnetic_order": "antiferromagnetic"}, "run_times": {"this_property": ["Our DFT code, r²SCAN single point with Bader charges (28 atoms, 96 k-points, spin-polarised): 95 s on 16 vCPUs (AMD EPYC)."]}}